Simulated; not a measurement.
{"formula": "Ni2Pd5Al", "space_group": "Pbam", "property": "Bader charges", "method": {"name": "r²SCAN, with Bader's analysis of the density", "program": "our DFT code", "known_error": "In our tests on over 100 crystals, our DFT code's and VASP's mean charges of an element differed by 0.01 e in the median, and by about 0.3 e at most, in perchlorates, where our DFT code's match a calculation with all the electrons."}, "notes": ["Sites are numbered by element in the order of the structure's list, and are given only where an element's atoms differ by 0.05 e or more.", "A Bader charge is not an oxidation state: in a salt it's usually smaller, and in an alloy it also counts how the atoms share the space.", "Our own script averages the atoms' charges, and gives any maximum of the density on a bond between two like atoms of a non-metal or metalloid to those atoms.", "Electrons between the atoms, as in an electride, count as an atom's unless the density has a maximum there.", "The remaining notes are on the crystal's structure and ground state.", "r²SCAN can give a metal moments that are too large, or that the real one lacks, and can choose the wrong order."], "values": {"mean_charges_e": {"Ni": 0.32, "Pd": -0.53, "Al": 2.0}, "charges_of_unlike_sites_e": {"Pd1": -0.49, "Pd2": -0.65, "Pd3": -0.42}, "mean_basin_volumes_Å3": {"Ni": 11.1, "Pd": 16.5, "Al": 5.6}}, "structure": {"cell": {"a": 5.299, "b": 10.405, "c": 3.998}, "sites": [["Ni", "4g", 0.1901, 0.1342, 0], ["Pd", "2b", 0, 0, 0.5], ["Pd", "4g", 0.1911, 0.3895, 0], ["Pd", "4h", 0.0793, 0.7388, 0.5], ["Al", "2d", 0, 0.5, 0.5]], "relaxed_in": "r²SCAN", "starting_structure": "a calculated one from the Alexandria database"}, "ground_state": {"method": "r²SCAN", "program": "our DFT code", "energy_above_hull_meV_per_atom": 44, "magnetic_order": "antiferromagnetic"}, "run_times": {"this_property": ["Our DFT code, r²SCAN single point with Bader charges (32 atoms, 210 k-points, spin-polarised): 2.3 min on 16 vCPUs (Intel Xeon)."]}}